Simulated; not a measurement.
{"formula": "Ba2Cu3Al5", "space_group": "Ibam", "property": "electric field gradients and quadrupole couplings", "method": {"name": "r²SCAN", "program": "dft", "known_error": "In our tests on 74 crystals, 83 quadrupole couplings of various elements lay typically 10% from the measured ones, and within 25% four times in five, though small ones can be far off."}, "notes": ["The gradients are for atoms at rest. Vzz is the tensor's principal value of largest size. A coupling is the size of eQVzz/h, for the isotope's tabulated quadrupole moment Q (Stone, IAEA, INDC(NDS)-0833, 2021). A site's number counts its element's sites in the structure's order."], "caution": "Some of these results are doubtful; see the notes after them.", "structure": {"cell": {"a": 11.144, "b": 12.569, "c": 6.178}, "sites": [["Ba", "8j", 0.2412, 0.127, 0], ["Cu", "4a", 0, 0, 0.25], ["Cu", "8j", 0.1286, 0.3825, 0], ["Al", "4b", 0.5, 0, 0.25], ["Al", "8g", 0, 0.2717, 0.25], ["Al", "8j", 0.1127, 0.8765, 0]], "relaxed_in": "r²SCAN", "starting_structure": "a guess, made by putting other elements into a known structure and scaling its cell"}, "values": {"sites": {"Ba": {"Vzz_1e21_V_per_m2": 1.14, "asymmetry": 0.01, "isotope": "137Ba", "quadrupole_coupling_size_MHz": 6.52, "highest_NQR_line_MHz": 3.26}, "Cu1": {"Vzz_1e21_V_per_m2": 1.37, "asymmetry": 0.32, "Vzz_axis": "along a", "isotope": "63Cu", "quadrupole_coupling_size_MHz": 7.28, "highest_NQR_line_MHz": 3.7}, "Cu2": {"Vzz_1e21_V_per_m2": 0.79, "asymmetry": 0.23, "Vzz_axis": "at 60° to its shortest bond (to Al)", "isotope": "63Cu", "quadrupole_coupling_size_MHz": 4.23, "highest_NQR_line_MHz": 2.13}, "Al1": {"Vzz_1e21_V_per_m2": 0.67, "asymmetry": 0.89, "isotope": "27Al", "quadrupole_coupling_size_MHz": 2.38, "highest_NQR_line_MHz": 0.641}, "Al2": {"Vzz_1e21_V_per_m2": -1.4, "asymmetry": 0.35, "isotope": "27Al", "quadrupole_coupling_size_MHz": 4.95, "highest_NQR_line_MHz": 1.45}, "Al3": {"Vzz_1e21_V_per_m2": -0.77, "asymmetry": 0.74, "isotope": "27Al", "quadrupole_coupling_size_MHz": 2.74, "highest_NQR_line_MHz": 0.756}}}, "ground_state": {"method": "r²SCAN", "program": "dft", "energy_above_hull_meV_per_atom": 142, "magnetic_order": "none"}, "notes_on_the_results": {"notes": ["At Cu1, a coarser mesh of k-points changes the gradient by 10%.", "At Cu2, a coarser mesh of k-points changes the gradient by 6%.", "By Löwdin's projections, Cu1's d orbitals hold 9.73 electrons, and dxy + dx²−y² − (dxz + dyz)/2 − dz² is −0.01, with z along the axis of Vzz; Cu2's d orbitals hold 9.72 electrons, and dxy + dx²−y² − (dxz + dyz)/2 − dz² is 0.00, with z along the axis of Vzz. These counts move charge from anions to cations, so they compare only between sites with like neighbours, and to about 0.03 electron. A positive imbalance makes Vzz more positive, but uneven p orbitals, which aren't counted, often outweigh it.", "At Ba, Al1, Al2 and Al3, a coarser mesh of k-points may change the gradient by up to a quarter, or by 0.04 × 10²¹ V/m² where it is small.", "Where the asymmetry is near 1, Vzz's sign and axis say little."]}, "run_times": {"this_property": ["r²SCAN single point with electric field gradients, 2 runs (20 atoms): 15 s (256 k-points) and 18 s (540 k-points) on 16 vCPUs (AMD EPYC).", "r²SCAN single point (20 atoms, 256 k-points): 14 s on 16 vCPUs (AMD EPYC).", "Together these used 13 vCPU-minutes."]}}